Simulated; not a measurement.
{"formula": "Na6AuF12", "space_group": "P-1", "property": "Bader charges", "method": {"name": "r²SCAN, with Bader's analysis of the density", "program": "our DFT code", "known_error": "In our tests on over 100 crystals, our DFT code's and VASP's mean charges of an element differed by 0.01 e in the median, and by about 0.3 e at most, in perchlorates, where our DFT code's match a calculation with all the electrons."}, "notes": ["Sites are numbered by element in the order of the structure's list, and are given only where an element's atoms differ by 0.05 e or more.", "A Bader charge is not an oxidation state: in a salt it's usually smaller, and in an alloy it also counts how the atoms share the space.", "Our own script averages the atoms' charges, and gives any maximum of the density on a bond between two like atoms of a non-metal or metalloid to those atoms.", "The values leave out spin–orbit coupling.", "The remaining notes are on the crystal's structure and ground state.", "Where the moments lie on non-metals, the gap in r²SCAN can be far narrower than a hybrid functional's.", "r²SCAN can choose the wrong magnetic order, or give one to a crystal that really has none."], "caution": "The crystal's structure or ground state is in some doubt; see the notes after the results.", "structure": {"cell": {"a": 6.22, "b": 6.241, "c": 6.983, "alpha": 73.37, "beta": 84.15, "gamma": 89.21}, "sites": [["Na", "2i", 0.1106, 0.3547, 0.3844], ["Na", "2i", 0.3476, 0.6341, 0.8452], ["Na", "2i", 0.4593, 0.7481, 0.3531], ["Au", "1a", 0, 0, 0], ["F", "2i", 0.0282, 0.281, 0.0558], ["F", "2i", 0.0654, 0.8721, 0.2717], ["F", "2i", 0.2325, 0.524, 0.5991], ["F", "2i", 0.2994, 0.0075, 0.9036], ["F", "2i", 0.3559, 0.5506, 0.1662], ["F", "2i", 0.4174, 0.1128, 0.4023]], "relaxed_in": "r²SCAN", "starting_structure": "a calculated one from the Alexandria database"}, "values": {"mean_charges_e": {"Na": 0.9, "Au": 2.2, "F": -0.64}, "charges_of_unlike_sites_e": {"F1": -0.53, "F2": -0.54, "F3": -0.87, "F4": -0.54, "F5": -0.84, "F6": -0.49}, "mean_basin_volumes_Å3": {"Na": 8.4, "Au": 11.4, "F": 16.1}}, "ground_state": {"method": "r²SCAN", "program": "our DFT code", "energy_above_hull_meV_per_atom": 49, "magnetic_order": "ferromagnetic", "kind_of_order_is_decided_in_this_method": false}, "notes_on_the_results": {"notes": ["The remaining notes are on the crystal's structure and ground state.", "The crystal's relaxation moved far from the starting structure.", "The crystal's relaxation began in space group R-3 with 19 atoms in the primitive cell, and didn't keep that symmetry."]}, "run_times": {"this_property": ["Our DFT code, r²SCAN single point with Bader charges (19 atoms, 325 k-points, spin-polarised): 2.0 min on 16 vCPUs (Intel Xeon)."]}}